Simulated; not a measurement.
{"formula": "AgMnVO4", "space_group": "Pnma", "property": "electronic permittivity and Born charges", "method": {"name": "HSE06 perturbation theory, with the ions held, on the structure from r²SCAN+U (U = 1.7 eV on Mn and 1 eV on V), in its magnetic order and averaged over that order's domains", "program": "dft", "known_error": "In our tests of HSE06 on 15 magnetic insulators, beside four in which it gave no value or didn't finish, the electronic permittivity was typically 6% from the measured one, and no crystal's mean error was much over 10%, except in two compounds of Eu, whose values were 20 and 51% too high."}, "notes": ["The indices and the reflectance, at normal incidence, hold well below the gap and above the vibrations, and the polarisability is by Clausius and Mossotti's relation. A single permittivity is a mean over directions, and the single index and the reflectance follow from the mean electronic permittivity. The principal indices are listed lowest first, and the birefringence is their spread.", "Tensors have x along a and y in the plane of a and b, and a Born tensor is that of the atom at its site's listed position, with a row for each direction of the field. An element's sites are numbered in the structure's order.", "The structure's stability wasn't tested in HSE06.", "The remaining notes are on the crystal's structure and ground state.", "In our tests on oxides, the gap in r²SCAN with a U missed measured ones by 0.5 eV on average, and was about as often too wide as too narrow.", "r²SCAN+U can choose the wrong magnetic order, or give one to a crystal that really has none."], "values": {"electronic_permittivity": 4.59, "refractive_index": 2.14, "principal_refractive_indices": [2.121, 2.152, 2.156], "birefringence": 0.036, "reflectance_below_the_gap": 0.132, "electronic_polarisability_Å3_per_formula_unit": 11.4, "electronic_permittivity_tensor": [[4.5, 0, 0], [0, 4.65, 0], [0, 0, 4.63]], "born_charges_e": [{"site": "Ag", "mean": 1.27, "tensor": [[1.1, 0, 0.04], [0, 1.4, 0], [0.24, 0, 1.31]]}, {"site": "Mn", "mean": 2.79, "tensor": [[2.88, 0.48, -0.12], [-0.19, 2.56, 0.43], [0.09, -0.49, 2.93]]}, {"site": "V", "mean": 4.17, "tensor": [[4.15, 0, -0.28], [0, 4.17, 0], [-0.22, 0, 4.19]]}, {"site": "O1", "mean": -2.16, "tensor": [[-3.66, 0, 0.29], [0, -1.35, 0], [0.07, 0, -1.47]]}, {"site": "O2", "mean": -2.17, "tensor": [[-1.67, 0, 0.74], [0, -1.24, 0], [0.82, 0, -3.58]]}, {"site": "O3", "mean": -1.95, "tensor": [[-1.4, -0.51, 0.5], [-0.82, -2.77, 1.1], [0.48, 0.83, -1.69]]}]}, "structure": {"cell": {"a": 9.572, "b": 6.827, "c": 5.363}, "sites": [["Ag", "4c", 0.15, 0.25, 0.4983], ["Mn", "4a", 0, 0, 0], ["V", "4c", 0.3219, 0.25, 0.0198], ["O", "4c", 0.1383, 0.25, 0.0575], ["O", "4c", 0.3814, 0.25, 0.713], ["O", "8d", 0.1153, 0.552, 0.6757]], "relaxed_in": "r²SCAN+U (U = 1.7 eV on Mn and 1 eV on V)", "starting_structure": "a calculated one from the Materials Project"}, "ground_state": {"method": "r²SCAN+U", "program": "dft", "energy_above_hull_meV_per_atom": 11, "magnetic_order": "antiferromagnetic"}, "run_times": {"this_property": ["HSE06 single point (56 atoms, 8 k-points, spin-polarised): 4.0 min on 16 vCPUs (AMD EPYC).", "HSE06 DFPT permittivity and Born charges with their ground state (56 atoms, 8 k-points, spin-polarised): 84 min on 32 vCPUs (AMD EPYC).", "Together these used 46 vCPU-hours."]}}